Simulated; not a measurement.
{"formula": "CaCu3Mn2Ru2O12", "space_group": "C2/m", "property": "band gap", "method": {"name": "HSE06, without phonons or spin–orbit coupling", "program": "dft", "known_error": "In our tests on 44 magnetic insulators of 3d metals, HSE06 missed the measured gap, mostly an edge of absorption, by 0.7 eV on average, and was usually too wide."}, "notes": ["The least direct gap is taken within one spin.", "An atomic sphere holds only a third to three quarters of a 4d or 5d ion's spin.", "Coordinates of k are in the reciprocal axes of the conventional cell.", "The remaining notes are on the crystal's structure and ground state.", "r²SCAN binds monovalent Cu in oxides too weakly against divalent Cu and the metal, by about 0.1 eV for each Cu atom in our test against measurement. So it makes Cu₂O unstable against CuO and Cu, though the real one is stable.", "r²SCAN+U can choose the wrong magnetic order, or give one to a crystal that really has none."], "caution": "Some of these results are doubtful; see the notes after them.", "structure": {"cell": {"a": 10.435, "b": 7.321, "c": 7.321, "beta": 133.94}, "sites": [["Ca", "2a", 0, 0, 0], ["Cu", "2b", 0, 0.5, 0], ["Cu", "2c", 0, 0, 0.5], ["Cu", "2d", 0, 0.5, 0.5], ["Mn", "4f", 0.25, 0.25, 0.5], ["Ru", "4e", 0.25, 0.25, 0], ["O", "4i", 0.1763, 0, 0.4833], ["O", "4i", 0.1683, 0, 0.8657], ["O", "8j", 0.0091, 0.309, 0.8349], ["O", "8j", 0.1938, 0.325, 0.6947]], "relaxed_in": "r²SCAN+U (U = 1.7 eV on Mn)", "starting_structure": "a calculated one from the Materials Project"}, "values": {"band_gap_eV": 0.32, "gap_type": "indirect", "valence_top_at": "zone-boundary point k = (1, 0, −0.5)", "conduction_bottom_at": "zone-boundary point k = (1, 0, 0)", "least_direct_gap_eV": 0.39, "least_direct_gap_at": "zone-boundary point k = (1, 0, −0.5)", "sizes_of_the_largest_moments_within_atomic_spheres_μB": {"Mn": 3.32, "Ru": 1.44, "Cu": 0.7}}, "ground_state": {"method": "r²SCAN+U", "program": "dft", "energy_above_hull_meV_per_atom": 12, "band_gap_eV": 0.0, "magnetic_order": "ferrimagnetic", "kind_of_order_is_decided_in_this_method": false}, "notes_on_the_results": {"notes": ["Both edges belong to the majority spin.", "HSE06 can hold up moments and open a false gap in a compound of a 4d or 5d metal that is really a metal, as many ruthenates and molybdates are.", "The remaining notes are on the crystal's structure and ground state.", "The crystal comes out as a metal with its U, which suits insulators: a U favours moments, and an order of charges or orbitals that would open a gap can be missed.", "The ground state leaves out spin–orbit coupling, which is strong on Ru, and can change or remove the moments, and with them the order and any gap."]}, "run_times": {"this_property": ["HSE06 single point with band energies, 3 runs (20 atoms, 100 k-points, spin-polarised): from 1.8 min (bands at 5 k-points) to 2.1 min (bands at 12 k-points) on 16 vCPUs (AMD EPYC), summing to 5.8 min.", "PBEsol+U single point, 6 runs (20 atoms, 16 k-points, spin-polarised): 9 to 10 s each on 4 vCPUs (AMD EPYC), summing to 57 s.", "PBEsol+U search for the lowest filling of the orbitals (20 atoms, 16 k-points, spin-polarised, light settings): 26 s on 4 vCPUs (AMD EPYC).", "Together these used 98 vCPU-minutes."]}}